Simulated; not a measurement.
{"formula": "Ag2Hg2Te3O12", "space_group": "P2_1/c", "property": "band gap under pressure", "method": {"name": "r²SCAN, from cells of slightly less and more volume with the shape and atoms relaxed, at 0 K", "program": "dft", "known_error": "In our tests of r²SCAN on nine mostly stiff crystals without moments, the gap's dE/d ln V was on average 1.0 eV from the measured one and its dE/dP 7 meV per GPa, though a soft crystal's error per GPa can be many times that."}, "notes": ["The slopes leave out spin–orbit coupling, which can change them.", "The remaining notes are on the crystal's structure and ground state.", "r²SCAN puts Cu's and Ag's filled d levels too high, so such a compound's gap is typically 0.8 to 1.5 eV too narrow, and can close."], "caution": "The crystal's structure or ground state is in some doubt; see the notes after the results.", "values": {"gap_slope_with_pressure_meV_per_GPa": -16.9, "gap_slope_with_log_volume_eV": 1.1, "least_direct_gap_slope_with_log_volume_eV": 1.1, "hydrostatic_bulk_modulus_GPa": 65.1}, "structure": {"cell": {"a": 6.496, "b": 6.185, "c": 14.323, "beta": 113.15}, "sites": [["Ag", "4e", 0.1017, 0.1365, 0.2923], ["Hg", "4e", 0.2965, 0.5438, 0.1008], ["Te", "2a", 0, 0, 0], ["Te", "4e", 0.4081, 0.5951, 0.3933], ["O", "4e", -0.0025, 0.218, 0.4433], ["O", "4e", 0.1183, 0.6311, 0.4065], ["O", "4e", 0.2623, 0.0324, 0.7674], ["O", "4e", 0.2924, 0.061, 0.108], ["O", "4e", 0.3983, 0.614, 0.8513], ["O", "4e", 0.449, 0.1865, 0.9626]], "relaxed_in": "r²SCAN", "starting_structure": "a measured one from the Crystallography Open Database"}, "ground_state": {"method": "r²SCAN", "program": "dft", "energy_above_hull_meV_per_atom": 0, "band_gap_eV": 0.55, "band_gap_with_spin_orbit_eV": 0.5, "magnetic_order": "none"}, "notes_on_the_results": {"notes": ["With 2% less and more volume (steps of 0.02 in ln V), and the shape and atoms relaxed, the pressure changes by +1.38 and −1.22 GPa, which is a bulk modulus of 65.1 GPa. Each 1% of volume changes a by 0.10%, b by 0.42% and c by 0.56%, and the angles too.", "The r²SCAN gap changes by −22 meV when squeezed and by +22 meV when stretched, so dE/d ln V is 1.10 eV and dE/dP is −16.9 meV per GPa.", "The gap stays direct, so the least direct gap has nearly the same slope.", "The remaining notes are on the crystal's structure and ground state.", "The ground state's band edges weren't searched for again with spin–orbit coupling, so its gap with that may be too wide."]}, "run_times": {"this_property": ["r²SCAN relaxation in a fixed cell, 7 runs (38 atoms, 72 k-points): from 57 s (3 steps) to 3.0 min (7 steps) on 16 vCPUs (Intel Xeon), summing to 13 min.", "r²SCAN single point with band energies, 3 runs (38 atoms, 50 k-points, bands at 45 k-points): 16 to 48 s each on 16 vCPUs, summing to 1.9 min.", "Together these used 3.8 vCPU-hours."]}}